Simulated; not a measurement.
{"material": "amorphous SiO₂/largely crystalline HfO₂ with an oxide layer of U", "family": "dipole layers between amorphous silica and largely crystalline hafnia", "design": {"dopant": "U", "codopant": null, "share": 50}, "added_cations_1e14_per_cm2": {"U": 7.26}, "method": "Learned potentials made this structure. NEP89 quenched the two films, and PET-MAD relaxed them, and then, with every mass set to 25 u, melted the middle of the stack at 5000 K, held it at 3200 K for 4.5 ps, cooled it to 1400 K in 9 ps and then to 100 K, and relaxed it. r²SCAN at 500 eV (PAW, Γ point, dipole correction) then relaxed it for up to 12 steps, towards 0.12 eV/Å. Atoms tagged 0 stayed where the potentials put them, and those tagged 2 moved as one body. The undoped stacks' and crystalline oxides' values were calculated beforehand in the DFT code, with the same PAW files. A threshold shift is the vacuum step of a blank, which is the same stack with a layer of HfO₂, less this stack's.", "check_against_measurements": "This method missed its check: for six elements, differences between mean shifts were 0.32 V off, where 0.25 was allowed and predicting no change gives 0.44. That supports a large change's direction, and not its size. The other quantities are unchecked. No measured shift was compared for U.", "limits": "There is no silicon channel, gate metal or fixed charge, and the layer was put at the interface by hand. The potentials have no explicit long-range electrostatics. PET-MAD's energies favour large dipoles more than r²SCAN's do, so it probably exaggerates differences between layers. The slab's free faces can set its gap. The melt's height is fixed by an assumed volume for each oxide, which the added thickness mostly repeats.", "note": "This is one small glass. Its step scatters from glass to glass by 0.6 to 1.2 V, depending on the layer, so only the mean of many is a prediction. A state's shares are as the DFT code divides it among the atoms, and another division would give other shares.", "zero_of_the_shifts": "The blank only adds HfO₂ to HfO₂, which should shift nothing, yet its vacuum step lies 0.26 ± 0.05 V from that of the stack with no layer, for an unknown cause. So the zero of these shifts is unsure by about that much, and those from the blank were mostly more negative than the measured ones.", "threshold_shift_of_all_cells_V": {"mean": -0.264, "standard_error": 0.067, "cells": 119, "mean_from_the_stack_with_no_layer": -0.005}, "r2SCAN": {"vacuum_step_hafnia_less_silica_eV": -0.917, "slab_gap_eV": 1.442, "highest_filled_state_shares": {"Si": 0.0, "O": 0.96, "Hf": 0.04, "U": 0.0}, "lowest_empty_state_shares": {"Si": 0.0, "O": 0.08, "Hf": 0.0, "U": 0.91}, "threshold_shift_V": -1.0, "largest_force_left_eV_per_angstrom": 0.828, "dopants": {"U": {"effective_coordination_number": 4.73, "oxygen_bond_angstrom": 2.023, "share_of_its_oxygens_on_Si": 0.11, "share_of_its_oxygens_on_Hf": 0.76}}, "Si_O_Si_bridges": 45, "oxygens_on_one_Si": 6, "O_O_bonds": 0}, "structure_from_the_learned_potentials": {"cell_angstrom": [10.5, 10.5, 31.0], "elements": "Si Si O O Si O Si O O O O O Si O O O Si O O O O Si O O Si O O O O O Si O O O O O O Si O O Si O O O Si O O O O O O Si O Si O O O Si O Si Si O Si Si Si Si Si O Si O Si O O O O Hf O Hf O O Hf O O Hf Hf Hf O Hf Hf O Hf O O O O O O O O Hf Hf O O O Hf Hf O Hf O O O O O Hf O O Hf Hf O O O Hf O O O O O Hf O O O Hf Hf O O O O Hf Hf Hf O O O O O O O O O O U O O O U O U O U O U O U O O U O U O O O O O O O O", "tags": "11101100101010010100111100111001100011101110011100100000011110100000011022212222111112112111122221212221221222112112221111211121112221221121212111111111111111111111111111111111", "positions_angstrom": [[9.283, 8.65, 11.621], [10.479, 5.026, 11.321], [9.378, 7.835, 10.187], [8.092, 8.083, 7.963], [0.22, 2.946, 9.278], [8.776, 10.208, 11.59], [3.524, 4.917, 7.989], [3.116, 3.634, 7.044], [2.053, 8.637, 10.347], [4.098, 6.416, 5.497], [4.298, 2.827, 11.6], [0.769, 2.7, 6.068], [1.533, 7.87, 11.711], [2.774, 8.664, 6.467], [2.64, 6.227, 7.63], [7.707, 1.365, 9.837], [5.498, 5.743, 6.129], [0.415, 4.471, 9.848], [1.29, 6.825, 5.541], [4.812, 10.078, 6.061], [8.351, 7.831, 12.629], [4.642, 4.252, 10.815], [0.234, 3.823, 12.395], [3.77, 0.136, 10.988], [6.309, 0.128, 6.255], [5.06, 5.32, 7.636], [4.293, 5.331, 11.954], [3.372, 8.04, 17.23], [3.643, 4.499, 9.555], [6.863, 2.955, 7.698], [2.055, 2.389, 7.024], [5.171, 1.846, 9.496], [2.746, 7.923, 12.779], [10.346, 6.828, 7.882], [1.585, 2.335, 8.582], [8.13, 5.674, 8.976], [0.565, 1.148, 12.789], [7.384, 0.249, 10.977], [4.517, 8.185, 10.017], [6.619, 6.899, 6.073], [10.111, 2.284, 12.179], [10.173, 2.105, 10.541], [6.631, 6.774, 10.804], [3.594, 10.123, 8.496], [2.75, 7.057, 6.236], [8.804, 5.242, 11.395], [6.282, 4.29, 10.48], [6.741, 9.366, 10.416], [6.418, 1.572, 5.496], [9.166, 7.465, 5.641], [8.676, 2.175, 12.976], [3.431, 10.082, 6.89], [10.021, 4.987, 6.131], [7.791, 7.989, 6.356], [2.642, 0.963, 6.526], [6.151, 4.342, 5.522], [6.517, 0.387, 7.84], [4.128, 8.35, 13.535], [0.284, 8.759, 12.239], [3.441, 9.402, 9.942], [4.812, 1.39, 11.029], [9.66, 3.036, 8.051], [7.448, 5.438, 10.444], [9.029, 7.041, 8.802], [10.364, 6.546, 6.271], [6.956, 3.012, 6.065], [6.589, 1.735, 8.726], [8.534, 3.008, 5.669], [9.867, 3.431, 6.476], [10.197, 2.889, 18.116], [5.831, 8.147, 10.955], [7.341, 9.453, 5.802], [6.007, 7.472, 25.498], [8.4, 9.221, 23.491], [3.2, 0.471, 25.446], [0.43, 0.497, 14.626], [5.678, 2.222, 23.687], [9.816, 0.468, 23.976], [6.007, 0.472, 25.498], [3.15, 9.223, 23.489], [3.369, 5.762, 21.211], [0.536, 8.17, 17.639], [9.771, 3.94, 21.943], [1.578, 3.393, 15.578], [6.901, 0.199, 17.856], [7.151, 9.221, 25.076], [2.184, 1.45, 15.095], [2.27, 2.555, 21.621], [4.565, 7.472, 23.971], [0.001, 9.566, 19.968], [4.865, 3.222, 16.872], [4.167, 3.747, 21.655], [5.542, 3.137, 18.67], [5.678, 5.721, 23.686], [3.149, 2.223, 23.489], [0.758, 0.468, 25.502], [3.149, 5.725, 23.489], [2.931, 3.389, 16.949], [8.448, 3.973, 25.45], [0.033, 5.69, 20.988], [1.903, 5.719, 25.076], [6.007, 3.973, 25.5], [0.428, 9.22, 23.688], [0.63, 5.827, 19.06], [7.152, 5.721, 25.076], [1.902, 2.219, 25.076], [8.904, 6.45, 17.651], [7.152, 2.221, 25.077], [0.757, 3.97, 25.504], [3.198, 3.972, 25.444], [4.301, 7.515, 21.832], [2.718, 9.235, 19.623], [8.399, 2.223, 23.492], [2.072, 7.376, 18.858], [9.402, 9.954, 15.503], [3.199, 7.472, 25.447], [9.815, 7.469, 23.977], [4.566, 3.973, 23.972], [1.943, 0.458, 17.641], [9.612, 7.386, 21.635], [3.534, 6.081, 19.268], [5.166, 2.096, 20.312], [0.427, 5.72, 23.69], [5.636, 0.472, 19.286], [8.313, 0.958, 19.489], [4.604, 1.148, 16.68], [0.427, 2.22, 23.691], [3.511, 9.414, 21.463], [1.698, 4.472, 21.393], [7.847, 3.883, 16.687], [0.759, 7.469, 25.501], [1.904, 9.218, 25.075], [9.815, 3.969, 23.977], [6.204, 6.959, 18.377], [8.448, 7.472, 25.451], [8.448, 0.47, 25.449], [1.626, 9.482, 15.355], [1.53, 0.475, 19.594], [4.567, 0.473, 23.973], [8.227, 6.537, 14.088], [5.677, 9.222, 23.686], [8.943, 4.58, 19.817], [8.399, 5.724, 23.491], [4.444, 7.189, 14.643], [5.681, 3.227, 14.868], [1.757, 7.024, 20.951], [0.902, 6.345, 11.586], [0.483, 2.081, 20.486], [2.834, 4.399, 14.299], [6.993, 2.664, 21.093], [8.778, 9.259, 20.703], [4.942, 5.243, 16.266], [0.441, 4.848, 16.274], [6.415, 5.565, 13.587], [9.333, 8.239, 16.608], [5.362, 8.367, 12.486], [9.654, 4.642, 17.865], [4.648, 0.487, 21.818], [5.321, 7.305, 16.833], [7.424, 1.351, 16.182], [8.044, 2.855, 15.004], [8.708, 4.548, 14.288], [8.915, 2.402, 20.825], [7.369, 7.439, 15.626], [9.894, 7.161, 14.997], [4.669, 4.975, 14.021], [1.997, 0.324, 21.597], [3.2, 10.324, 16.191], [5.738, 9.317, 16.904], [6.16, 0.926, 11.837], [10.247, 2.286, 15.32], [7.05, 8.949, 20.993], [8.253, 9.22, 18.184], [9.338, 0.52, 21.855], [4.099, 9.731, 14.36], [3.09, 1.946, 19.915]]}, "structure_after_r2SCAN": {"cell_angstrom": [10.5, 10.5, 31.0], "elements": "Si Si O O Si O Si O O O O O Si O O O Si O O O O Si O O Si O O O O O Si O O O O O O Si O O Si O O O Si O O O O O O Si O Si O O O Si O Si Si O Si Si Si Si Si O Si O Si O O O O Hf O Hf O O Hf O O Hf Hf Hf O Hf Hf O Hf O O O O O O O O Hf Hf O O O Hf Hf O Hf O O O O O Hf O O Hf Hf O O O Hf O O O O O Hf O O O Hf Hf O O O O Hf Hf Hf O O O O O O O O O O U O O O U O U O U O U O U O O U O U O O O O O O O O", "tags": "11101100101010010100111100111001100011101110011100100000011110100000011022212222111112112111122221212221221222112112221111211121112221221121212111111111111111111111111111111111", "positions_angstrom": [[9.328, 8.66, 11.61], [10.546, 5.062, 11.279], [9.411, 7.839, 10.182], [8.092, 8.083, 7.963], [0.238, 2.978, 9.255], [8.822, 10.216, 11.555], [3.524, 4.917, 7.989], [3.116, 3.634, 7.044], [2.08, 8.664, 10.329], [4.098, 6.416, 5.497], [4.362, 2.825, 11.647], [0.769, 2.7, 6.068], [1.586, 7.909, 11.699], [2.774, 8.664, 6.467], [2.64, 6.227, 7.63], [7.733, 1.375, 9.813], [5.498, 5.743, 6.129], [0.448, 4.513, 9.796], [1.29, 6.825, 5.541], [4.812, 10.078, 6.061], [8.409, 7.857, 12.637], [4.657, 4.252, 10.837], [0.368, 3.863, 12.327], [3.824, 0.127, 11.002], [6.309, 0.128, 6.255], [5.06, 5.32, 7.636], [4.309, 5.309, 12.007], [3.519, 8.073, 17.001], [3.671, 4.492, 9.563], [6.863, 2.955, 7.698], [2.055, 2.389, 7.024], [5.186, 1.851, 9.512], [2.8, 8.051, 12.762], [10.346, 6.828, 7.882], [1.585, 2.335, 8.582], [8.13, 5.674, 8.976], [0.81, 1.193, 12.657], [7.426, 0.25, 10.946], [4.548, 8.19, 9.99], [6.619, 6.899, 6.073], [10.292, 2.323, 12.136], [10.198, 2.135, 10.514], [6.684, 6.783, 10.768], [3.594, 10.123, 8.496], [2.75, 7.057, 6.236], [8.866, 5.249, 11.376], [6.306, 4.294, 10.517], [6.772, 9.378, 10.382], [6.418, 1.572, 5.496], [9.166, 7.465, 5.641], [8.902, 2.178, 13.005], [3.431, 10.082, 6.89], [10.021, 4.987, 6.131], [7.791, 7.989, 6.356], [2.642, 0.963, 6.526], [6.151, 4.342, 5.522], [6.517, 0.387, 7.84], [4.234, 8.262, 13.511], [0.33, 8.786, 12.239], [3.476, 9.412, 9.94], [4.85, 1.394, 11.047], [9.66, 3.036, 8.051], [7.483, 5.43, 10.452], [9.029, 7.041, 8.802], [10.364, 6.546, 6.271], [6.956, 3.012, 6.065], [6.589, 1.735, 8.726], [8.534, 3.008, 5.669], [9.867, 3.431, 6.476], [11.201, 3.088, 17.762], [5.875, 8.145, 10.907], [7.341, 9.453, 5.802], [6.502, 7.76, 25.382], [8.894, 9.509, 23.374], [3.694, 0.759, 25.329], [0.76, 0.502, 14.474], [6.173, 2.51, 23.571], [10.311, 0.756, 23.86], [6.501, 0.76, 25.382], [3.645, 9.511, 23.372], [3.844, 6.062, 21.106], [0.796, 8.36, 17.541], [10.213, 4.236, 21.828], [1.865, 3.205, 15.956], [7.034, 0.229, 17.775], [7.646, 9.509, 24.959], [2.536, 1.464, 14.991], [2.705, 2.822, 21.538], [5.06, 7.76, 23.855], [0.486, 9.817, 19.807], [5.28, 3.192, 16.871], [4.639, 4.05, 21.526], [6.027, 3.329, 18.626], [6.173, 6.009, 23.57], [3.644, 2.511, 23.373], [1.252, 0.756, 25.385], [3.644, 6.013, 23.373], [3.385, 3.288, 17.134], [8.942, 4.26, 25.334], [0.513, 5.92, 20.887], [2.398, 6.007, 24.96], [6.502, 4.261, 25.384], [0.922, 9.508, 23.572], [1.085, 6.032, 18.944], [7.647, 6.009, 24.96], [2.397, 2.507, 24.96], [9.267, 6.616, 17.666], [7.646, 2.508, 24.96], [1.252, 4.258, 25.388], [3.693, 4.259, 25.328], [4.751, 7.799, 21.696], [3.169, 9.506, 19.489], [8.894, 2.511, 23.376], [2.335, 7.719, 18.759], [9.753, 9.955, 15.351], [3.694, 7.76, 25.331], [10.31, 7.757, 23.86], [5.061, 4.26, 23.856], [2.356, 0.602, 17.492], [10.078, 7.626, 21.449], [4.082, 6.577, 19.089], [5.617, 2.378, 20.304], [0.922, 6.007, 23.573], [6.04, 0.698, 19.333], [8.762, 1.202, 19.507], [5.097, 1.094, 16.656], [0.921, 2.508, 23.575], [3.978, 9.711, 21.34], [2.186, 4.75, 21.29], [8.445, 3.798, 16.754], [1.254, 7.757, 25.385], [2.399, 9.506, 24.959], [10.31, 4.257, 23.861], [6.702, 6.741, 18.381], [8.943, 7.76, 25.335], [8.943, 0.758, 25.333], [1.992, 9.524, 15.241], [1.969, 0.791, 19.474], [5.061, 0.761, 23.857], [8.254, 6.592, 14.113], [6.172, 9.51, 23.569], [9.497, 4.575, 19.594], [8.894, 6.012, 23.375], [4.423, 7.046, 14.569], [6.117, 3.282, 14.904], [2.197, 7.254, 20.83], [0.968, 6.384, 11.56], [0.929, 2.36, 20.385], [3.126, 4.245, 14.526], [7.432, 2.957, 21.058], [9.256, 9.512, 20.553], [5.169, 5.218, 16.309], [0.823, 4.963, 16.116], [6.499, 5.608, 13.504], [9.505, 8.317, 16.547], [5.439, 8.308, 12.448], [10.19, 4.792, 17.729], [5.087, 0.793, 21.735], [5.352, 7.147, 17.277], [7.729, 1.346, 16.167], [8.376, 2.856, 15.003], [8.85, 4.618, 14.32], [9.336, 2.602, 20.844], [7.502, 7.498, 15.679], [9.976, 7.193, 14.963], [4.826, 4.949, 14.056], [2.442, 0.584, 21.464], [3.551, 10.351, 16.08], [5.857, 9.168, 17.281], [6.217, 0.927, 11.828], [10.549, 2.216, 15.265], [7.54, 9.206, 20.863], [8.572, 9.442, 18.144], [9.849, 0.745, 21.753], [4.435, 9.654, 14.348], [3.533, 2.205, 19.836]]}, "run_times": ["melt and quench of 2 cells with the learned potential PET-MAD, 64 runs (176 atoms): 2,322 to 5,152 s each on 4 vCPUs (AMD EPYC, Intel Xeon).", "r²SCAN relaxation, 127 runs (176 atoms): 468 to 9,899 s each on 16 vCPUs (AMD EPYC, Intel Xeon).", "HSE06 single point, 4 runs (176 atoms): 691 to 1,403 s each on 16 vCPUs (AMD EPYC, Intel Xeon)."]}